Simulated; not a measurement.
{"material": "MnPdGe on GaN(10-10)", "family": "contacts to nitride semiconductors", "design": {"semiconductor": "GaN", "face": "(10-10)", "contact": "MnPdGe"}, "method": "Our DFT code. The contact is strained by up to 7% to fit the semiconductor's face, in up to eight orientations. For each, the learned potential PET-MAD searches where the two crystals end and how their outer atoms lie. Cells are ranked by its interface energy plus its energy for straining 1 nm of the contact. The lowest four, of those within 0.4 J/m² of the lowest, are relaxed in r²SCAN with PAW at 480 eV. Each alternates semiconductor and contact, with no vacuum and two interfaces, which are searched separately. Unless the face is polar, its barrier is the mean of the two. The electrostatic potential in the semiconductor's middle places the bulk's HSE06 band edges against r²SCAN's Fermi level, and the result is the mean over the cells. A cell's k-mesh is shifted to leave out the zone's centre and its other high-symmetry points, so that r²SCAN's narrow gap holds the Fermi level back less. VASP supplied the edges' small steps from the k-mesh to the true extrema, and the valence edge's rise by spin–orbit coupling.", "check_against_measurements": {"summary": "This method failed its comparison with measurements on such contacts. Against published electron barriers of 13 contacts on GaN and AlN, it was 1.16 eV off (root mean square), though studies of n-type and p-type layers differ by more than that among themselves. Within one study, the difference between two contacts was 1.00 eV off, which is worse than the 0.42 eV of predicting none. AlGaN₂, BN, most compounds and interface energies are unchecked. That comparison came before the search was made to favour stoichiometric faces, and a rerun of most of its cases was still worse than predicting none. The calculated gaps of GaN and AlN are 3.15 and 5.61 eV, against a measured 3.43 (Liu et al., MRS Proceedings) and 6.02 (Physical Review B 82, 075208, 2010). So these values are this method's, and aren't known to be a real contact's.", "properties": {}}, "no_result": "1 of its 1 cells gave no result, as their electrons didn't reach self-consistency, their distances or energies were impossible, or their runs were lost.", "run_times": ["structure search with the learned potential PET-MAD (203 atoms): 1,022 s on 16 vCPUs (AMD EPYC)."]}